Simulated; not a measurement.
{"formula": "Ba2MgAu3", "space_group": "Fmmm", "property": "relaxed structure and formation energy", "method": {"name": "r²SCAN", "program": "dft", "known_error": "On alloys and other crystals with few anions or none in our tests, it missed measured formation enthalpies by 0.05 eV per atom and volumes by 1.5% on average. Its competing phases and elements may have used any of our builds. Put on one zero, their energies agreed within 0.13 meV per atom in nine of ten, but about one magnetic run in fifty ended in another state."}, "notes": ["A learned potential took the relaxation's first steps, and DFT finished it. No distortion of lower symmetry was looked for, except any that an order of spins or orbitals brings, so the crystal may be unstable against one.", "The values with spin–orbit coupling rest on a further run, with no atom moved. All the others leave it out.", "The hull is built from a list of measured and predicted phases of these elements, in the same method. Most of those were relaxed by a learned potential and then loosely by DFT, which in a few left the potential's cell as it was.", "In our tests the cohesive energies of 22 transition metals missed by 0.4 eV per atom on average, and a compound carries its elements' errors in proportion.", "The states at the Fermi level are averaged over about 0.1 eV.", "A label such as Ba1 counts that element's sites, in the structure's order.", "The formation energy is relative to bcc Ba, hcp Mg and fcc Au.", "Our list of phases has no other structure of this formula, so none was compared."], "structure": {"cell": {"a": 8.881, "b": 9.633, "c": 16.567}, "sites": [["Ba", "8f", 0.25, 0.25, 0.25], ["Ba", "8g", 0.2394, 0, 0], ["Mg", "8i", 0, 0, 0.3341], ["Au", "8i", 0, 0, 0.1728], ["Au", "16m", 0, 0.2395, 0.4138]], "relaxed_in": "r²SCAN", "before_relaxation": {"source": "a calculated one from the Alexandria database", "space_group": "Fmmm", "cell": {"a": 8.842, "b": 9.756, "c": 16.807}, "sites": [["Ba", "8f", 0.25, 0.25, 0.25], ["Ba", "8g", 0.2396, 0, 0], ["Mg", "8i", 0, 0, 0.3341], ["Au", "8i", 0, 0, 0.1729], ["Au", "16m", 0, 0.2392, 0.4139]]}}, "values": {"formation_energy_eV_per_atom": -0.673, "energy_above_hull_meV_per_atom": 75, "cohesive_energy_eV_per_atom": 3.35, "band_gap_eV": 0.0, "states_at_fermi_level_per_eV_per_atom": 0.7, "unenhanced_sommerfeld_coefficient_mJ_per_K2_per_mol_of_atoms": 1.65, "density_g_per_cm3": 8.34, "volume_Å3_per_atom": 29.53, "magnetic_order": "none", "formation_energy_with_spin_orbit_eV_per_atom": -0.67, "band_gap_with_spin_orbit_eV": 0.0, "states_at_fermi_level_with_spin_orbit_per_eV_per_atom": 0.66, "dimensions_of_bonding": 3, "is_polar": false, "nearest_neighbours_Å": {"Mg–Au": 2.66, "Ba–Au": 3.51}, "neighbours": {"Ba1": "8 Au (4 at 3.51 and 4 at 3.52 Å) and 4 Mg at 3.56 Å", "Ba2": "10 Au (6 at 3.57 and 4 at 3.59 Å) and 2 Mg at 3.59 Å", "Mg": "3 Au (2 at 2.66 and 1 at 2.67 Å) and 6 Ba (4 at 3.56 and 2 at 3.59 Å)", "Au1": "1 Mg at 2.67 Å, 2 Au at 2.89 Å and 6 Ba (4 at 3.52 and 2 at 3.57 Å)", "Au2": "1 Mg at 2.66 Å, 2 Au at 2.86 and 2.89 Å and 6 Ba (2 at 3.51, 2 at 3.57 and 2 at 3.59 Å)"}, "lowest_mixture_of_other_formulas": [{"formula": "BaMgAu2", "space_group": "Pnma", "share_of_atoms": 0.667, "formation_energy_eV_per_atom": -0.728, "structure_is_by_analogy": true}, {"formula": "BaAu", "space_group": "Pnma", "share_of_atoms": 0.333, "formation_energy_eV_per_atom": -0.789, "structure_is_from": "the Materials Project"}], "energy_above_that_mixture_meV_per_atom": 75}, "notes_on_the_results": {"notes": ["No lower state came from starting with parallel or opposed spins. The first, coarse run had moments, which died in the relaxation."]}, "run_times": {"relaxation_and_ground_state": ["The learned potential PET-MAD, first guess at the structure, which DFT may not use (12 atoms): 13 s on 4 vCPUs (AMD EPYC).", "r²SCAN single point, 3 runs (12 atoms): from 12 s (135 k-points, light settings) to 49 s (32 k-points, spin-polarised) on 4 vCPUs, summing to 94 s.", "r²SCAN single point, 9 runs: from 9 s (12 atoms, 256 k-points) to 35 s (24 atoms, 64 k-points, spin-polarised, light settings) on 16 vCPUs, summing to 3.0 min.", "r²SCAN relaxation (12 atoms, 128 k-points, spin-polarised, 4 steps): 20 s on 16 vCPUs (AMD EPYC).", "r²SCAN single point with band energies (12 atoms, 128 k-points, bands at 110 k-points): 15 s on 16 vCPUs (AMD EPYC).", "r²SCAN single point with density of states (12 atoms, 63 k-points, 504-point k-mesh for the density of states): 12 s on 16 vCPUs (AMD EPYC).", "r²SCAN+SOC single point with density of states (12 atoms, 63 k-points, 504-point k-mesh for the density of states): 28 s on 16 vCPUs (AMD EPYC).", "Together these used 75 vCPU-minutes."]}}